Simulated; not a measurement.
{"material": "amorphous Ni₅₇W₄₃", "nominal_atomic_percent": {"Ni": 57.0, "W": 43.0}, "how_its_cells_were_made": "The learned potential PET-MAD-S 1.6 cooled 6 melts of about 100 atoms (starting temperature 2300 to 2400 K) at 18 to 56 K/ps, with its pressure corrected to DFT's, to 45% of their starting temperature, and then to 300 K in a few ps. VASP, in r²SCAN at one k-point, without spin, then relaxed each glass's atoms and volume at 0 K. So fast a quench leaves more disorder than a real glass has, and the composition may really crystallise or unmix.", "cell": "Number 5 of 5. One cell's values scatter about the glass's.", "atoms_in_the_cell": {"Ni": 57, "W": 43}, "structure": {"method": "A learned potential's quench, relaxed in r²SCAN by VASP.", "cubic_cell_side_angstrom": 10.882, "positions_angstrom": {"Ni": [[6.15, 3.91, 7.81], [8.21, 8.89, 10.72], [8.25, 5.86, 3.29], [4.56, 10.23, 9.93], [3.23, 6.71, 6.49], [9.77, 7.7, 3.86], [2.27, 9.06, 5.95], [5.98, 5.56, 2.67], [7.79, 8.07, 2.27], [0.52, 3.21, 3.78], [6.13, 0.84, 1.65], [9.82, 0.51, 7.81], [2.1, 7.25, 8.75], [4.64, 5.88, 4.64], [7.45, 1.62, 8.34], [10.39, 5.36, 3.92], [1.42, 2.98, 5.95], [0.93, 6.88, 2.84], [5.94, 10.39, 7.79], [2.46, 0.52, 10.71], [0.56, 7.24, 0.03], [8.78, 2.96, 9.84], [2.84, 0.0, 8.47], [4.83, 1.21, 3.66], [0.68, 0.48, 9.29], [9.88, 6.18, 1.58], [2.0, 9.24, 10.19], [9.16, 3.27, 4.34], [7.25, 8.8, 6.46], [4.99, 5.21, 0.28], [1.57, 1.19, 4.29], [8.39, 2.76, 6.57], [8.07, 2.12, 1.15], [6.12, 10.49, 5.26], [6.83, 7.49, 4.4], [4.05, 10.69, 6.4], [10.17, 8.58, 1.65], [2.8, 7.61, 4.1], [8.39, 7.6, 8.2], [8.01, 0.28, 6.38], [0.31, 10.53, 0.83], [5.43, 3.44, 4.41], [6.7, 5.81, 9.45], [9.63, 3.79, 2.07], [7.42, 3.7, 3.01], [1.07, 9.2, 7.95], [4.01, 3.71, 9.35], [8.15, 9.93, 8.51], [9.22, 0.42, 10.2], [8.87, 6.69, 10.35], [3.32, 3.61, 0.97], [6.12, 9.85, 3.12], [4.42, 1.68, 0.11], [6.51, 7.01, 0.62], [3.53, 1.88, 5.6], [2.54, 2.33, 7.85], [6.1, 9.32, 0.8]], "W": [[9.98, 9.19, 6.45], [7.21, 4.73, 5.38], [6.18, 6.56, 6.95], [8.56, 9.78, 4.23], [1.1, 4.53, 1.8], [10.51, 4.73, 10.36], [0.68, 7.18, 5.83], [10.16, 1.23, 2.87], [8.79, 6.74, 5.89], [4.79, 1.58, 8.46], [4.76, 8.43, 5.4], [6.21, 8.29, 9.3], [10.64, 6.53, 8.32], [10.58, 2.09, 0.43], [3.99, 4.16, 6.5], [10.08, 1.2, 5.42], [1.76, 4.85, 7.79], [7.76, 4.83, 0.76], [5.42, 3.17, 1.91], [2.45, 5.56, 10.51], [2.06, 8.73, 1.84], [6.02, 1.83, 6.19], [3.09, 3.3, 3.61], [3.29, 5.89, 2.22], [0.5, 9.73, 3.92], [6.35, 3.15, 10.2], [10.29, 4.48, 6.18], [10.33, 9.07, 9.65], [4.02, 10.44, 1.5], [2.05, 1.55, 1.93], [7.48, 1.33, 3.83], [3.21, 10.22, 3.94], [3.96, 8.69, 7.98], [10.76, 2.77, 8.14], [1.97, 5.25, 4.76], [4.91, 7.85, 2.58], [4.34, 6.0, 8.69], [8.36, 10.48, 1.71], [1.35, 0.45, 6.64], [8.53, 4.9, 8.19], [6.78, 0.33, 10.23], [1.77, 2.92, 10.13], [3.93, 7.83, 0.05]]}}, "density": {"method": "The volume that VASP's r²SCAN gave after the learned potential's quench.", "known_error": "Against 31 measured amorphous metals it was 3% high on average, and its root-mean-square error in a change was 9%.", "g_per_cm3": 14.5}, "resistivity": {"method": "Calculated by the Kubo–Greenwood formula, in r²SCAN without spin, by our plane-wave PAW DFT code, at 500 eV on a shifted 3×3×3 mesh. The formula's delta function is broadened to a half-width of 0.1 eV at 1/e of its height. The conductivity is averaged over the axes. The structure is VASP's relaxed one, with no thermal motion, so the temperature enters only by the Fermi function. Spin–orbit coupling, localisation beyond the cell, and a real sample's impurities, voids and surfaces are left out.", "known_error": "It narrowly missed our bar on 93 measured amorphous metals with under 40% of Mn, Fe and Co. It was about 10% low on average, and the root-mean-square error of the logarithm was 26% (32% among films), against 53% for one constant. By a split made afterwards, the 71 that are based on transition metals give 21% against 28%, with 83% of clearly different pairs in the right order, where our bar is 85%. All ten that measure over 300 µΩ cm came out at 0.4 to 0.7 of that. Only one of the 93 held nitrogen, and none was a boride or phosphide of an early transition metal.", "at_300_k_microohm_cm": 129.0, "at_other_broadenings_microohm_cm": {"0.05 eV": 141.0, "0.2 eV": 125.0, "0.4 eV": 121.0}, "notes_on_the_results": {"cautions": ["Among the checked alloys that were calculated at 100 to 200 µΩ cm, one constant did as well as this method (22%), so a small difference from another such alloy may not be real."]}}, "density_of_states": {"method": "Our sums over the same levels, in r²SCAN without spin, by our plane-wave PAW DFT code, each broadened by exp(−x²/s²) with s = 0.15 eV, and counting both spins.", "known_error": "It wasn't checked against measurements. A measured Sommerfeld coefficient is larger than the bare one, by the electrons' coupling to vibrations and spins.", "at_the_fermi_level_per_ev_and_atom": 0.86}, "run_times": ["r²SCAN ground state and Kubo–Greenwood sums in our DFT code (100 atoms): 298 s on 16 vCPUs (AMD EPYC)."]}